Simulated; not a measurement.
{"formula": "Na2Cu2ZrS4", "space_group": "C2/m", "property": "quasiparticle band gap", "method": {"name": "G₀W₀ from HSE06 with the DFT code's correction for the incomplete basis, without phonons or spin–orbit coupling, but for the values that name the coupling", "program": "The DFT code, with the basis correction from", "known_error": "In our tests on 40 compounds of Cu, G₀W₀ from HSE06 with the basis correction and the self-energy's diagonal alone missed 27 measured band gaps by 0.2 eV on average (by 5% in the median) and by 0.9 at worst, and was too wide in 20 and too narrow in 7. It lay from 0.15 eV above to 0.96 eV above the 13 measured optical gaps, which excitons can lower, and differed from them by 14% in the median. Spin–orbit coupling was included in 1 of those tests."}, "notes": ["For the gap with spin–orbit coupling, each band edge is moved as the coupling moves it in r²SCAN."], "structure": {"cell": {"a": 13.676, "b": 3.728, "c": 7.068, "beta": 112.45}, "sites": [["Na", "4i", 0.138, 0, 0.5591], ["Cu", "4i", 0.32, 0, 0.0116], ["Zr", "2a", 0, 0, 0], ["S", "4i", 0.2045, 0, 0.2008], ["S", "4i", 0.4891, 0, 0.2469]], "relaxed_in": "r²SCAN", "starting_structure": "a calculated one from the Materials Project"}, "values": {"band_gap_eV": 1.11, "gap_type": "direct", "valence_top_at": "Γ", "conduction_bottom_at": "Γ", "least_direct_gap_eV": 1.11, "numerical_error_eV": 0.25, "quasiparticle_weight_at_valence_top": 0.75, "quasiparticle_weight_at_conduction_bottom": 0.78, "gap_between_the_same_states_in_HSE06_eV": 0.73, "gap_between_the_same_states_with_bare_exchange_eV": 8.4, "band_gap_with_spin_orbit_eV": 1.11, "least_direct_gap_with_spin_orbit_eV": 1.11}, "ground_state": {"method": "r²SCAN", "program": "dft", "energy_above_hull_meV_per_atom": 1, "band_gap_eV": 0.11, "magnetic_order": "none"}, "notes_on_the_results": {"notes": ["On 96 k-points, with the screening and the empty bands cut off at 100 eV, G₀W₀'s gap is an unconverged 0.72 eV between the final edge states. Extrapolating the mesh, from 48 and 96 points, changes that by −0.01 eV. The DFT code's own correction for the incomplete basis, taken from two further runs on that finer mesh, one without it and one with it and with the program's own choice of bands and screening cutoff, changes it by +0.40 eV. The numerical error is about ±0.25 eV, mostly from the basis. The basis's share of that error isn't measured for this crystal, but is taken as 40% of the correction, and at least 0.25 eV.", "The compact d levels of Cu converge very slowly with the basis in GW, so where they form a band edge, the gap rests on the DFT code's correction for that basis, and may be off by a few tenths of an eV.", "Spin–orbit coupling changes r²SCAN's gap by under 0.02 eV.", "With the coupling, r²SCAN's least direct gap is 0.11 eV. Its bands are taken not to be inverted, since the states on the gap's two sides don't exchange their weights on the elements.", "As is usual, this G₀W₀ takes only the self-energy's diagonal, and linearises the quasiparticle equation. The weights Z are from the runs without the basis correction.", "The DFT code gives the quasiparticle levels and their correction for the basis, and our own scripts extrapolate them in k-points and interpolate them onto a denser mesh of k-points."]}, "run_times": {"this_property": ["G₀W₀@HSE06 quasiparticle energies with their ground state (9 atoms, 48 k-points, 424 bands, 100 eV screening cutoff): 34 s on 16 vCPUs (AMD EPYC).", "G₀W₀@HSE06 quasiparticle energies with their ground state (9 atoms, 96 k-points, 424 bands, 100 eV screening cutoff): 48 s on 60 vCPUs (Intel Xeon).", "r²SCAN single point with band energies, 2 runs (9 atoms): 8 s (96 k-points, bands at 9 k-points) and 9 s (144 k-points, bands at 24 k-points) on 4 vCPUs (AMD EPYC).", "G₀W₀@HSE06 quasiparticle energies without the basis correction, with their ground state (9 atoms, 96 k-points, 424 bands, 100 eV screening cutoff): 3.8 min on 4 vCPUs (Intel Xeon).", "G₀W₀@HSE06 quasiparticle energies with the basis correction, with their ground state (9 atoms, 96 k-points, 269 bands, 100 eV screening cutoff): 3.6 min on 4 vCPUs (Intel Xeon).", "r²SCAN+SOC single point with band energies, 2 runs (9 atoms, 96 k-points): 8 s (with a search for the band edges over many further k-points) and 9 s (bands at 9 k-points) on 16 vCPUs (AMD EPYC).", "Together these used 92 vCPU-minutes."]}}